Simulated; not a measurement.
{"formula": "MgPd8Al2", "space_group": "Immm", "property": "relaxed structure and formation energy", "method": {"name": "r²SCAN", "program": "dft", "known_error": "On alloys and other crystals with few anions or none in our tests, it missed measured formation enthalpies by 0.05 eV per atom and volumes by 1.5% on average. Its competing phases and elements may have used any of our builds. Put on one zero, their energies agreed within 0.13 meV per atom in nine of ten, but about one magnetic run in fifty ended in another state."}, "notes": ["A learned potential took the relaxation's first steps, and DFT finished it. No distortion of lower symmetry was looked for, except any that an order of spins or orbitals brings, so the crystal may be unstable against one.", "The hull is built from a list of measured and predicted phases of these elements, in the same method. Most of those were relaxed by a learned potential and then loosely by DFT, which in a few left the potential's cell as it was.", "In our tests the cohesive energies of 22 transition metals missed by 0.4 eV per atom on average, and a compound carries its elements' errors in proportion.", "The states at the Fermi level are averaged over about 0.1 eV.", "A label such as Pd1 counts that element's sites, in the structure's order.", "The formation energy is relative to hcp Mg, fcc Pd (ferromagnetic in r²SCAN, unlike the real metal; the moments lower that metal by about 10 meV per Pd atom) and fcc Al.", "Our list of phases has no other structure of this formula, so none was compared."], "values": {"formation_energy_eV_per_atom": -0.602, "energy_above_hull_meV_per_atom": 38, "cohesive_energy_eV_per_atom": 4.39, "band_gap_eV": 0.0, "states_at_fermi_level_per_eV_per_atom": 0.3, "unenhanced_sommerfeld_coefficient_mJ_per_K2_per_mol_of_atoms": 0.71, "density_g_per_cm3": 9.31, "volume_Å3_per_atom": 15.07, "magnetic_order": "none", "dimensions_of_bonding": 3, "is_polar": false, "nearest_neighbours_Å": {"Pd–Al": 2.55, "Mg–Pd": 2.66, "Pd–Pd": 2.66}, "neighbours": {"Mg": "12 Pd (4 at 2.66, 4 at 2.74 and 4 at 2.94 Å) [cuboctahedron]", "Pd1": "7 Pd (1 at 2.66, 2 at 2.75 and 4 at 2.79 Å), 2 Al at 2.66 Å and 2 Mg at 2.94 Å", "Pd2": "2 Mg at 2.66 Å, 8 Pd (2 at 2.72, 2 at 2.75 and 4 at 2.82 Å) and 2 Al at 2.76 Å [cuboctahedron]", "Pd3": "3 Al (2 at 2.55 and 1 at 2.59 Å), 8 Pd at 2.72 to 3.01 Å and 1 Mg at 2.74 Å", "Al": "10 Pd at 2.55 to 2.76 Å"}, "shortest_distances_of_other_pairs_Å": {"Mg–Al": 3.61}, "lowest_mixture_of_other_formulas": [{"formula": "Mg2Pd5Al", "space_group": "Pbam", "share_of_atoms": 0.364, "formation_energy_eV_per_atom": -0.762, "structure_is_from": "Alexandria"}, {"formula": "Pd5Al", "space_group": "Pnma", "share_of_atoms": 0.364, "formation_energy_eV_per_atom": -0.463, "structure_is_from": "the Materials Project"}, {"formula": "Pd13Al5", "space_group": "C2/m", "share_of_atoms": 0.273, "formation_energy_eV_per_atom": -0.714, "structure_is_by_analogy": true}], "energy_above_that_mixture_meV_per_atom": 38}, "structure": {"cell": {"a": 4.051, "b": 6.923, "c": 11.82}, "sites": [["Mg", "2a", 0, 0, 0], ["Pd", "4h", 0, 0.1919, 0.5], ["Pd", "4j", 0.5, 0, 0.1464], ["Pd", "8l", 0, 0.2826, 0.1618], ["Al", "4i", 0, 0, 0.3052]], "relaxed_in": "r²SCAN", "before_relaxation": {"source": "a calculated one from the Alexandria database", "space_group": "Immm", "cell": {"a": 4.075, "b": 7.018, "c": 11.923}, "sites": [["Mg", "2a", 0, 0, 0], ["Pd", "4h", 0, 0.1916, 0.5], ["Pd", "4j", 0.5, 0, 0.1465], ["Pd", "8l", 0, 0.282, 0.162], ["Al", "4i", 0, 0, 0.3054]]}}, "notes_on_the_results": {"notes": ["No lower state came from starting with parallel spins."]}, "run_times": {"relaxation_and_ground_state": ["The learned potential PET-MAD, first guess at the structure, which DFT may not use (11 atoms): 18 s on 4 vCPUs (AMD EPYC).", "r²SCAN single point, 5 runs (11 atoms): from 13 s (225 k-points, light settings) to 27 s (540 k-points) on 4 vCPUs (AMD EPYC), summing to 90 s.", "r²SCAN relaxation, 2 runs (11 atoms, 5 steps): 11 s (240 k-points) and 17 s (540 k-points) on 16 vCPUs (AMD EPYC).", "r²SCAN single point with band energies (11 atoms, 300 k-points, bands at 233 k-points): 14 s on 16 vCPUs (AMD EPYC).", "Together these used 18 vCPU-minutes."]}}